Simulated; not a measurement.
{"formula": "Eu2YbWO6", "space_group": "C2/m", "property": "magnetic ground state among collinear orders", "method": {"name": "r²SCAN+U (U = 3 eV on W)", "program": "dft", "known_error": "On oxides and halides with a U in our tests, it told rightly whether a magnet has a net moment or is an antiferromagnet in 158 of 184, missed measured ordered moments by 0.3 μB on average, and gave an order to 10 of 11 that really have none."}, "notes": ["The moments are spins alone, and a site's is that within a sphere whose radius is about 0.4 of its atom's shortest bond. That holds only a third to three quarters of a 4d or 5d ion's spin.", "A label such as O1 counts that element's sites, in the structure's order.", "The values with spin–orbit coupling rest on a further run, with no atom moved and the spins started along c. All the others leave it out.", "The polarisation is averaged over about 0.1 eV.", "r²SCAN can make the volume of a compound of divalent Eu 5% too small. r²SCAN binds trivalent Yb too weakly, by about 0.6 eV for each Yb atom beyond its usual error, and divalent YbCl₂ by 0.4, in our tests against measurement. It also puts Yb's filled 4f levels too high, which narrows the gap of a compound of divalent Yb or closes it.", "The magnetic orders were compared without spin–orbit coupling, which is strong on W, and can change which is lowest."], "caution": "Some of these results are doubtful; see the notes after them.", "values": {"magnetic_order": "ferrimagnetic", "kind_of_order_is_decided_in_this_method": true, "net_moment_μB_per_formula_unit": 14.0, "magnetisation_T": 1.19, "site_moments_μB": {"Eu": 6.58, "Yb": -0.58, "W": 0.48, "O1": -0.04}, "spin_polarisation_at_fermi_level_percent": 100, "whole_band_gap_of_the_insulating_spin_eV": 2.36, "with_spin_orbit": {"sizes_of_spin_moments_μB": {"Eu": 6.55, "Yb": 0.49, "W": 0.47}, "net_spin_moment_μB_per_formula_unit": 14.02}, "without_it_on_the_same_k_points": {"sizes_of_spin_moments_μB": {"Eu": 6.58, "Yb": 0.58, "W": 0.48}, "net_spin_moment_μB_per_formula_unit": 14.0}, "list_of_orders": [{"order": "the ground state's order (spins opposed in none of the W–W pairs at 5.73 Å, all of the Eu–Yb pairs at 3.45 Å and none of the Eu–W pairs at 3.42 Å)", "energy_meV_per_magnetic_atom": -8.9}, {"order": "spins opposed in half of the W–W pairs at 5.73 Å, all of the Eu–Yb pairs at 3.45 Å and none of the Eu–W pairs at 3.42 Å", "energy_meV_per_magnetic_atom": -3.4}, {"order": "spins opposed in half of the W–W pairs at 5.73 Å, none of the Eu–Yb pairs at 3.45 Å and all of the Eu–W pairs at 3.42 Å", "energy_meV_per_magnetic_atom": -3.1}, {"order": "Eu opposed to Yb and W (spins opposed in none of the W–W pairs at 5.73 Å, all of the Eu–Yb pairs at 3.45 Å and all of the Eu–W pairs at 3.42 Å)", "energy_meV_per_magnetic_atom": 0}, {"order": "spins opposed in all of the W–W pairs at 5.73 Å, none of the Eu–Yb pairs at 3.45 Å and all of the Eu–W pairs at 3.42 Å", "energy_meV_per_magnetic_atom": 0.9}, {"order": "Eu and Yb opposed to W (spins opposed in none of the W–W pairs at 5.73 Å, none of the Eu–Yb pairs at 3.45 Å and all of the Eu–W pairs at 3.42 Å)", "energy_meV_per_magnetic_atom": 14.7}]}, "structure": {"cell": {"a": 9.912, "b": 5.795, "c": 5.849, "beta": 125.43}, "sites": [["Eu", "4i", 0.247, 0, 0.7243], ["Yb", "2a", 0, 0, 0], ["W", "2d", 0, 0.5, 0.5], ["O", "4i", 0.2733, 0, 0.1715], ["O", "8j", 0.0607, 0.2604, 0.3247]], "relaxed_in": "r²SCAN+U (U = 3 eV on W)", "starting_structure": "a calculated one from the Open Quantum Materials Database"}, "ground_state": {"method": "r²SCAN+U", "program": "dft", "energy_above_hull_meV_per_atom": 3}, "notes_on_the_results": {"notes": ["By their coarse meshes of k-points, the list's energies can be several meV off.", "The crystal's relaxation began in space group P-1 with 10 atoms in the primitive cell, and ended within 0.03 Å of the higher symmetry of space group C2/m.", "The lowest calculated mixture of competing phases rests on the fitted energy of W, with which that metal's compounds are usually off by 0.1 eV for each of its atoms, and seldom by over 0.3. Alloys and other metal-rich compounds of W are left out in r²SCAN+U, and one of them might lower the mixture.", "Spins are opposed in all of the Eu–Yb pairs at 3.45 Å and in all at 3.55 Å.", "This is the lowest state found from 15 collinear starts. The list's distances and energies, per Eu or Yb atom, are from rougher runs with fewer k-points, on the structure relaxed from parallel spins. With the two compared states relaxed and with the full k-points, this state lies 9.6 meV per Eu or Yb atom below the state that parallel spins led to. Some spins of a parallel start turned over by themselves, so there is no relaxed parallel state to compare with. The list leaves out further states, from −2.4 up.", "The electrons with a U may settle in several states, and this is the lowest that a search found in this cell.", "It is a half-metal, with its gap in the minority spin. r²SCAN puts europium's filled 4f states too high, which often closes a gap, and then makes its magnetic order and spin polarisation unreliable. In that functional the crystal's electrons nearly fill whole bands, so the real one may well be a semiconductor.", "Spin–orbit coupling takes the ground state's density of states at the Fermi level from 1.05 to 1.41 per eV per atom. So large a change may come from a sharp peak, and is then unreliable."]}}